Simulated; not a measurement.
{"formula": "Au3PoO6", "space_group": "C2/m", "property": "refractive index and optical absorption", "method": {"name": "r²SCAN by independent particles, moved to HSE06's gap, without excitons, local fields, phonons or spin–orbit coupling", "program": "dft", "known_error": "In our test on PbTe, whose gap spin–orbit coupling nearly closes, this method falsely made it a solar cell of 28% efficiency."}, "notes": ["Spin–orbit coupling, which is left out, may change the gap and this spectrum.", "The onsets share the error of HSE06's gap. We have no test on such magnets, and in our tests on 44 magnetic insulators of 3d metals HSE06 missed the measured gap by 0.7 eV on average.", "The remaining notes are on the crystal's structure and ground state.", "Nearly all the compounds of Po from which the hull is built are copies of like elements' compounds, so a missing competing phase is likelier than usual.", "The ground state's two gaps alone don't show whether spin–orbit coupling has inverted the bands.", "Without spin–orbit coupling, the gap in r²SCAN of a compound of Pb, Bi or Po can be far wider than the real one, as it is in PbTe and Bi₂Te₃.", "With spin–orbit coupling a gap in r²SCAN is usually too narrow, unless the bands are inverted, so it needn't be nearer the real one than the gap without.", "r²SCAN can choose the wrong magnetic order, or give one to a crystal that really has none."], "caution": "Some of these results are doubtful; see the notes after them.", "values": {"refractive_index_at_long_wavelengths": 4.15, "electronic_permittivity": 18.8, "refractive_index_at_589_nm": 1.4, "refractive_index_at_589_nm_by_polarisation": {"at 43° from a": 1.34, "along b": 0.25, "at 43° from c": 2.63}, "birefringence_at_long_wavelengths": 3.106, "birefringence_at_589_nm": 2.377, "abbe_number": null, "onset_of_direct_absorption_at_1_per_μm_eV": 1.12, "onset_above_band_gap_eV": 0.1, "onset_of_direct_absorption_at_10_per_μm_eV": 1.12, "direct_absorption_at_589_nm_per_μm": 29, "efficiency_of_an_ideal_solar_cell_0.5_μm_thick_by_direct_absorption_percent": 29.3}, "structure": {"cell": {"a": 9.598, "b": 6.894, "c": 4.495, "beta": 89.95}, "sites": [["Au", "2a", 0, 0, 0], ["Au", "4f", 0.25, 0.25, 0.5], ["Po", "2b", 0, 0.5, 0], ["O", "4i", 0.3386, 0, 0.3703], ["O", "8j", 0.1036, 0.2364, 0.1848]], "relaxed_in": "r²SCAN", "starting_structure": "a guess, made by putting other elements into another crystal's structure, with its cell estimated from like compounds, by learned potentials and a fit to DFT's volumes"}, "ground_state": {"method": "r²SCAN", "program": "dft", "energy_above_hull_meV_per_atom": 52, "magnetic_order": "antiferromagnetic"}, "notes_on_the_results": {"notes": ["Spin–orbit coupling takes much of r²SCAN's gap, so this spectrum, which lacks it, may be far from the real one.", "Every transition is moved up by 0.81 eV, which makes the least direct gap 1.12 eV, as in HSE06. The band gap in HSE06 is 1.02 eV, and without phonons nothing is absorbed between the two.", "The transition across r²SCAN's least direct gap is weak: its Kane energy 2|p|²/m is 0.85 eV, as a mean over polarisations. No transition at that point up to 3.0 eV higher has a mean Kane energy of 1 eV. But absorption is strong just above that gap, so the transition across the least direct gap doesn't describe the edge.", "Up to 8 eV, the mean ε₂, smoothed by 0.1 eV, has peaks of 62 at 1.2 eV, 4.7 at 2.8 eV and 8.5 at 4.6 eV.", "Light of 589 nm lies above the direct gap, so the index there is the real part of a complex one, which we haven't tested and which can change fast with the wavelength. The mean index rises by 0.7491 from 656 to 486 nm, for an Abbe number of 0.5, which doesn't count, since the crystal absorbs at or near those wavelengths.", "The mean indices, the absorption, its onsets and the efficiency are from n and k averaged over the three principal polarisations, whose permittivities are the eigenvalues of the complex tensor. The electronic permittivity is the mean of those eigenvalues in the static limit, and so needn't be the mean index squared. At 589 nm the three polarisations have indices of 0.25, 1.34 and 2.62, and coefficients 4πk/λ of 37, 49 and 0.61 per μm. Where the polarisations differ much, a real film or powder can be far from their mean, depending on its grains' size and orientation. For the first polarisation, ε₁ is negative, and a flat face would reflect 78% of the light, so the coefficient says how fast light dies away inside the crystal, and not how much of a beam is absorbed. Strong transitions at lower photon energies push at least one polarisation's ε₁ near or below zero there. Local fields and those transitions' lifetimes would move and weaken that resonance, so the values at this wavelength are only rough.", "Sunlight (AM1.5G) offers 47.0 mA/cm² above the band gap of 1.02 eV, of which a film 500 nm thick on a mirror, with no reflection at its front, absorbs 43.6 by direct transitions. With only the radiative loss of a perfect absorber with that gap, a film's efficiency would be 29.3%. That is as uncertain as the absorption near the edge.", "The shift exceeds the gap that it corrects, so the strength of the absorption near the edge is uncertain. Where that absorption is strong, the index is uncertain too, even at long wavelengths. In a magnet one shift for all transitions is crude, and those within an ion's own shell, which colour many such crystals, are missing. Its magnetic order, with its orbitals, has less symmetry than the given structure, and so adds to any difference between polarisations. Domains, or warmth, would average that part out. With Po, spin–orbit coupling could lower the edge by anything from almost nothing to about 1.2 eV, and no value from this spectrum is corrected for that. If p, d or f levels of Au and Po form a band edge, spin–orbit coupling mixes them, which can brighten a weak or forbidden transition, though not one that parity forbids.", "The remaining notes are on the crystal's structure and ground state.", "The crystal's relaxation moved far from the starting structure."]}, "run_times": {"this_property": ["HSE06 single point with band energies (20 atoms, 24 k-points, bands at 15 k-points, spin-polarised): 85 s on 16 vCPUs (AMD EPYC).", "r²SCAN single point with independent-particle optics, 2 runs (20 atoms, 360 k-points, spin-polarised): 1.9 min (1 k-point for the optics, 24 empty bands) and 1.9 h (63 empty bands, k·p interpolation between the k-points) on 16 vCPUs.", "Together these used 32 vCPU-hours."]}}